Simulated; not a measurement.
{"formula": "BeGeAs2", "space_group": "I-42d", "property": "point defect", "of": {"defect": "Li on Be's site"}, "method": {"name": "r²SCAN supercell at one k-point, searched from several starting structures in PBEsol, corrected for its size, and set against HSE06's band edges", "program": "VASP 6.6.1, with our DFT code for the band edges and the permittivity, and pydefect 0.10.1 for the correction", "known_error": "Twenty-four acceptors' levels were 0.26 eV from measured ones on average, and mostly too deep; formation energies were 0.5 eV off for Schottky and Frenkel pairs, nearly all in halides, and a like calculation of neutral oxygen vacancies was 0.8 eV off."}, "notes": ["Charges from +1 to −1 were calculated, in a supercell of 48 atoms whose images lie 10.1 Å apart. There, at one mean-value k-point, away from Γ, VASP relaxed six defect structures with PBEsol, and then, with r²SCAN, the best at each charge that the defect held. A relaxation stops, often at its first step in the second functional, once it is predicted to gain under 4 meV more in the first or 8 meV in the second, and that gain is counted. One that runs out of steps may have up to 50 meV left. The size correction (after Kumagai and Oba) uses a static permittivity of 12.1 to 12.3 by axis.", "Only the nearest neighbours are listed, so longer bonds may be left out."], "caution": "Some of these results are doubtful; see the notes after them.", "structure": {"cell": {"a": 5.4, "c": 10.849}, "sites": [["Be", "4a", 0, 0, 0], ["Ge", "4b", 0, 0, 0.5], ["As", "8d", 0.2217, 0.25, 0.125]], "relaxed_in": "r²SCAN", "starting_structure": "a calculated one from the Materials Project"}, "values": {"host_band_gap_eV": 1.3, "stable_charges": [0, -1], "transition_levels": [{"charges": "0/-1", "above_valence_band_eV": 0.04, "below_conduction_band_eV": 1.26, "kind": "shallow acceptor"}], "formation_energy_with_fermi_level_at_valence_band_top_eV": {"0": 1.23, "-1": 1.26}, "formation_energy_with_fermi_level_in_mid_gap_eV": 0.61, "growth_for_these_energies": {"favours_the_defect": "most", "chemical_potentials_from_elements_at_0_K_eV": {"Li": -1.11, "Be": -0.79}, "in_equilibrium_with": ["solid GeAs₂ from the Materials Project", "solid GeAs from the Materials Project", "solid Li₅GeAs₃ from our own calculations"]}}, "ground_state": {"method": "r²SCAN", "program": "our DFT code", "energy_above_hull_meV_per_atom": 0, "magnetic_order": "none"}, "notes_on_the_results": {"notes": ["Aligned by the mean electrostatic potential, HSE06's valence-band top lies 0.19 eV below r²SCAN's, and its conduction-band bottom 0.18 eV above r²SCAN's, whose gap is 0.92 eV with the supercell's settings. Unless it is said below, a deep level stays put while those edges move, so its depth changes by that edge's shift.", "The level (0/−1) is shallow: no deeper state of its hole was found by a search that began in PBEsol, and a hydrogen-like model with a calculated band mass of 0.39 free-electron masses binds it by roughly 0.035 eV.", "At a charge of −1, it has 4 As at 2.37 Å, where Be had 4 As at 2.26 Å.", "With the Fermi level at the valence-band top, the formation energy is 1.92 eV at a charge of +1. By these runs that charge is never stable, and in a larger cell the defect may not keep it.", "With the Fermi level less than 0.03 eV below the conduction-band bottom its energy is below zero, so it would form until it had pushed the Fermi level back.", "The remaining notes are on the crystal's structure and ground state.", "At its size, the gap in r²SCAN is typically 20 to 40% too narrow, by our tests, and can be under half the real one."]}, "run_times": {"this_property": ["Our DFT code, r²SCAN single point (8 atoms, 75 k-points): 8 s on 4 vCPUs (AMD EPYC).", "Our DFT code, HSE06 single point with band energies (8 atoms, 5×5×5 k-mesh, bands at 4 k-points): 63 s on 16 vCPUs (AMD EPYC).", "Our DFT code, r²SCAN single point with band energies (8 atoms, 147 k-points, bands at 4 k-points): 8 s on 4 vCPUs (AMD EPYC).", "Our DFT code, r²SCAN DFPT Γ-point phonons, permittivity and Born charges with their ground state (8 atoms, 147 k-points, 8×8×8 k-mesh for the density and further k-points of its own for the field's response): 3.5 min on 4 vCPUs (Intel Xeon 6975P-C).", "pydefect, finite-size charge corrections, 6 runs: 2 s each on 4 vCPUs (Intel Xeon), summing to 12 s.", "Its runs, timed or not, include those on the perfect crystal, and any on an element, but not those behind its hull of competing phases."]}}